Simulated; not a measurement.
{"formula": "Au3NbTe2Se2", "space_group": "Cmm2", "property": "Mössbauer parameters", "of": {"nucleus": "197Au"}, "method": {"name": "r²SCAN+rVV10", "program": "dft", "known_error": "Those of linear gold(I) were 11 to 38% too small, and those of square-planar gold(III) up to 1.9 mm/s off, most of all where the measured one is near zero."}, "notes": ["Spin–orbit coupling is left out, which can move the gradients at and beside Au and Te. In our tests it moved some heavy elements' by next to nothing, and Bi's in Bi₂Se₃ by over half.", "Where the asymmetry is near 1, the signs and Vzz's axis say little.", "The remaining notes are on the crystal's structure and ground state.", "Without spin–orbit coupling, a narrow gap in r²SCAN+rVV10 of a compound of Sb, Te, Hg or Tl can be too wide as well as too narrow."], "values": {"sites": {"Au1": {"isomer_shift_mm_per_s": null, "quadrupole_splitting_mm_per_s": -1.38, "Vzz_1e21_V_per_m2": -11.7, "asymmetry": 0.85, "Vzz_axis": "along c"}, "Au2": {"isomer_shift_mm_per_s": null, "quadrupole_splitting_mm_per_s": -1.37, "Vzz_1e21_V_per_m2": -12.9, "asymmetry": 0.03, "Vzz_axis": "at 60° to its shortest bond (to Se)"}}}, "structure": {"cell": {"a": 8.468, "b": 8.817, "c": 6.085}, "sites": [["Au", "2a", 0, 0, 0], ["Au", "4c", 0.25, 0.25, 0.4862], ["Nb", "2a", 0, 0, 0.495], ["Te", "4d", 0.2668, 0, 0.2345], ["Se", "4e", 0, 0.2304, 0.7309]], "relaxed_in": "r²SCAN+rVV10", "starting_structure": "a calculated one from the Open Quantum Materials Database"}, "ground_state": {"method": "r²SCAN+rVV10", "program": "dft", "energy_above_hull_meV_per_atom": 129, "magnetic_order": "none"}, "notes_on_the_results": {"notes": ["The parameters are for atoms at rest. Velocities are for the γ ray of 77.3 keV. The splitting has the sign of eQVzz, for the ground level's tabulated quadrupole moment Q of +547 mb (Stone, IAEA, INDC(NDS)-0833, 2021). A site's number counts its element's sites in the structure's order.", "At Au1 the isomer shift comes out as +0.23 mm/s.", "At Au2 the isomer shift comes out as +0.08 mm/s.", "By Löwdin's projections in the DFT code, Au1's d orbitals hold 9.69 electrons, and dxy + dx²−y² − (dxz + dyz)/2 − dz² is +0.03, with z along the axis of Vzz; Au2's d orbitals hold 9.69 electrons, and dxy + dx²−y² − (dxz + dyz)/2 − dz² is +0.03, with z along the axis of Vzz. These counts move charge from anions to cations, so they compare only between sites with like neighbours, and to about 0.03 electron. A positive imbalance makes Vzz more positive, but uneven p orbitals, which aren't counted, often outweigh it.", "The isomer shift is against a source in Pt, from the density at the nucleus by a straight line that is fitted to the measured shifts of 12 sites. It misses those by nearly a fifth of their range, so the shift isn't given as a value."]}, "run_times": {"this_property": ["r²SCAN+rVV10 single point with electric field gradients (8 atoms, 180 k-points): 17 s on 4 vCPUs (Intel Xeon).", "r²SCAN+rVV10 single point (8 atoms, 180 k-points): 33 s on 4 vCPUs (AMD EPYC).", "Together these used 3.3 vCPU-minutes."]}}